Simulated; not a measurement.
{"formula": "Sc4IrPt5", "space_group": "C2/m", "property": "relaxed structure and formation energy", "method": {"name": "r²SCAN", "program": "our DFT code", "known_error": "On alloys and other crystals with few anions or none in our tests, it missed measured formation enthalpies by 0.05 eV per atom and volumes by 1.5% on average. Its competing phases and elements may have used any of our builds. Put on one zero, their energies agreed within 0.13 meV per atom in nine of ten, but about one magnetic run in fifty ended in another state."}, "notes": ["A learned potential took the relaxation's first steps, and DFT finished it. No distortion of lower symmetry was looked for, except any that an order of spins or orbitals brings, so the crystal may be unstable against one.", "The values with spin–orbit coupling rest on a further run, with no atom moved. All the others leave it out. In our tests on six compounds, our DFT code and VASP differed by 0.01 eV per atom on average in the coupling's effect on the formation energy.", "The hull is built from a list of measured and predicted phases of these elements, in the same method. Most of those were relaxed by a learned potential and then loosely by DFT, which in a few left the potential's cell as it was.", "In our tests the cohesive energies of 22 transition metals missed by 0.4 eV per atom on average, and a compound carries its elements' errors in proportion.", "The states at the Fermi level are averaged over about 0.1 eV.", "A label such as Sc1 counts that element's sites, in the structure's order.", "The formation energy is relative to hcp Sc (ferromagnetic in r²SCAN, unlike the real metal; the moments lower that metal by about 40 meV per Sc atom), fcc Ir and fcc Pt.", "Our list of phases has no other structure of this formula, so none was compared."], "structure": {"cell": {"a": 13.197, "b": 4.708, "c": 5.574, "beta": 102.75}, "sites": [["Sc", "4i", 0.1888, 0, 0.3141], ["Sc", "4i", 0.4094, 0, 0.1644], ["Ir", "2a", 0, 0, 0], ["Pt", "2c", 0, 0, 0.5], ["Pt", "4i", 0.2028, 0, 0.8346], ["Pt", "4i", 0.3876, 0, 0.6465]], "relaxed_in": "r²SCAN", "before_relaxation": {"source": "a calculated one from the Alexandria database", "space_group": "C2/m", "cell": {"a": 13.288, "b": 4.736, "c": 5.608, "beta": 102.78}, "sites": [["Sc", "4i", 0.1891, 0, 0.3137], ["Sc", "4i", 0.4092, 0, 0.1623], ["Ir", "2a", 0, 0, 0], ["Pt", "2c", 0, 0, 0.5], ["Pt", "4i", 0.2032, 0, 0.8331], ["Pt", "4i", 0.3883, 0, 0.6453]]}}, "values": {"formation_energy_eV_per_atom": -1.139, "energy_above_hull_meV_per_atom": 80, "cohesive_energy_eV_per_atom": 6.3, "band_gap_eV": 0.0, "states_at_fermi_level_per_eV_per_atom": 0.36, "unenhanced_sommerfeld_coefficient_mJ_per_K2_per_mol_of_atoms": 0.85, "density_g_per_cm3": 13.25, "volume_Å3_per_atom": 16.89, "magnetic_order": "none", "formation_energy_with_spin_orbit_eV_per_atom": -1.104, "band_gap_with_spin_orbit_eV": 0.0, "states_at_fermi_level_with_spin_orbit_per_eV_per_atom": 0.34, "dimensions_of_bonding": 3, "is_polar": false, "nearest_neighbours_Å": {"Sc–Pt": 2.59, "Sc–Ir": 2.71, "Ir–Pt": 2.79}, "neighbours": {"Sc1": "8 Pt at 2.59 to 2.97 Å, 1 Ir at 2.71 Å and 3 Sc (1 at 3.20 and 2 at 3.31 Å)", "Sc2": "8 Pt at 2.65 to 3.08 Å, 2 Ir at 2.88 Å and 2 Sc at 3.20 and 3.32 Å", "Ir": "6 Sc (2 at 2.71 and 4 at 2.88 Å) and 8 Pt (2 at 2.79, 2 at 3.02 and 4 at 3.21 Å)", "Pt1": "2 Ir at 2.79 Å, 6 Sc (2 at 2.90 and 4 at 3.08 Å) and 6 Pt (2 at 2.90 and 4 at 2.99 Å)", "Pt2": "7 Sc at 2.72 to 2.97 Å, 4 Pt (1 at 2.86, 1 at 2.90 and 2 at 3.08 Å) and 1 Ir at 3.02 Å [distorted anticuboctahedron]", "Pt3": "6 Sc at 2.59 to 2.86 Å, 3 Pt (1 at 2.86 and 2 at 2.99 Å) and 2 Ir at 3.21 Å"}, "lowest_mixture_of_other_formulas": [{"formula": "ScPt2", "space_group": "I4_1/amd", "share_of_atoms": 0.6, "formation_energy_eV_per_atom": -1.218, "structure_is_from": "Alexandria"}, {"formula": "ScIr", "space_group": "Pm-3m", "share_of_atoms": 0.2, "formation_energy_eV_per_atom": -1.122, "structure_is_from": "the Materials Project"}, {"formula": "ScPt", "space_group": "Cmcm", "share_of_atoms": 0.2, "formation_energy_eV_per_atom": -1.32, "structure_is_from": "OQMD"}], "energy_above_that_mixture_meV_per_atom": 80}, "notes_on_the_results": {"notes": ["The ScPt in the mixture lies 15 meV per atom below a measured form, which is in space group Pm-3m (COD 1523662).", "No lower state came from starting with parallel spins."]}, "run_times": {"relaxation_and_ground_state": ["The learned potential PET-MAD, first guess at the structure, which DFT may not use (10 atoms): 11 s on 4 vCPUs (Intel Xeon).", "Our DFT code, r²SCAN single point, 2 runs (10 atoms): 13 s (60 k-points, spin-polarised) and 15 s (200 k-points, light settings) on 4 vCPUs (AMD EPYC).", "Our DFT code, r²SCAN single point, 3 runs (10 atoms): from 8 s to 11 s (both of those: 200 k-points, spin-polarised, light settings) on 16 vCPUs (AMD EPYC), summing to 29 s.", "Our DFT code, r²SCAN relaxation (10 atoms, 240 k-points, 7 steps): 14 s on 16 vCPUs (AMD EPYC).", "Our DFT code, r²SCAN single point with band energies (10 atoms, 280 k-points, bands at 396 k-points): 19 s on 16 vCPUs (AMD EPYC).", "Our DFT code, r²SCAN single point with density of states (10 atoms, 120 k-points, 960-point k-mesh for the density of states): 12 s on 16 vCPUs (AMD EPYC).", "Our DFT code, r²SCAN+SOC single point with density of states (10 atoms, 120 k-points, 960-point k-mesh for the density of states): 33 s on 16 vCPUs (AMD EPYC).", "Together these used 31 vCPU-minutes."]}}